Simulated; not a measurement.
{"series": "Core levels after adsorption of imidazole on metals with adsorbed O", "what_changes": "the metal, with its usual cover of O", "about": "These values are gathered from the members' own records, and the series may have further members that aren't given here. A pair of members is compared in the methods that have both. The methods disagree on it if two put it in opposite orders, each by more than any stated margin, and it's otherwise too close to tell if one is within that margin. Signs are counted likewise. A percentage is null where the mean size is within the margin. Agreement between methods doesn't show that they're right.", "quantities": [{"quantity": "N 1s binding energy from the Fermi level, in eV", "methods_and_checks": ["Plane-wave PAW DFT in VASP 6.6.1, as the difference of total energies with and without a core hole, corrected on a surface for the hole's periodic images. Each functional takes the same structure, which r²SCAN+rVV10 in our DFT code relaxed, mostly from a learned potential's proposal. Each element's binding energies are tied to one measured line, so the functionals' agreement on their size shows little, and it's their changes between members that test them. The runs have a frozen core, and on our test molecules r²SCAN's 2p shifts of Al, Si, P and S were on average 6 to 7% larger than all-electron PySCF's, by up to 0.6 eV, and some metals' were off by as large a share or more. A small shift whose initial- and final-state parts nearly cancel can be off by a larger one. A member with unlike atoms of an element gives the sort that its note names. Unless the quantity names an element, that atom can be of another element from one member to the next, as the one that binds comes first. Outside metals each face has its own zero, its vacuum level, so a change of binding energy between faces includes that of their potentials, and spectra wouldn't show it as it stands. Members can differ in their site and coverage, and their own records have the known errors."], "members": [{"member": "Mo(110), with half a layer of O in threefold hollows (2×1)", "note": "1s of N in imidazole, bonded to 2 C, and to 2 Mo of the surface; its sort is unchecked against measurements", "r²SCAN": 399.74, "RPBE": 399.69, "PBEsol": 399.83}, {"member": "Ru(0001), with a quarter layer of O in hcp hollows (2×2)", "note": "1s of N in imidazole, bonded to 2 C, and to Ru of the surface; its sort is unchecked against measurements", "r²SCAN": 399.48, "RPBE": 399.45, "PBEsol": 399.56}], "agreement": {"margin": 0.1, "all methods": {"on_each_member's_sign": {"agree": 2, "disagree": 0}, "on_each_pair's_order": {"agree": 1, "disagree": 0}}, "RPBE against r²SCAN": {"on_each_member's_sign": {"agree": 2, "disagree": 0}, "on_each_pair's_order": {"agree": 1, "disagree": 0}, "mean_difference": -0.04, "mean_absolute_difference_as_percent_of_the_mean_size": 0.0, "mean_absolute_difference_in_changes_between_members_as_percent_of_their_mean_size": 7.7}, "PBEsol against r²SCAN": {"on_each_member's_sign": {"agree": 2, "disagree": 0}, "on_each_pair's_order": {"agree": 1, "disagree": 0}, "mean_difference": 0.085, "mean_absolute_difference_as_percent_of_the_mean_size": 0.0, "mean_absolute_difference_in_changes_between_members_as_percent_of_their_mean_size": 3.8}}}, {"quantity": "shift from free imidazole's N bonded to 2 C, in eV", "methods_and_checks": ["Plane-wave PAW DFT in VASP 6.6.1, as the difference of total energies with and without a core hole, corrected on a surface for the hole's periodic images. Each functional takes the same structure, which r²SCAN+rVV10 in our DFT code relaxed, mostly from a learned potential's proposal. Each element's binding energies are tied to one measured line, so the functionals' agreement on their size shows little, and it's their changes between members that test them. The runs have a frozen core, and on our test molecules r²SCAN's 2p shifts of Al, Si, P and S were on average 6 to 7% larger than all-electron PySCF's, by up to 0.6 eV, and some metals' were off by as large a share or more. A small shift whose initial- and final-state parts nearly cancel can be off by a larger one. A member with unlike atoms of an element gives the sort that its note names. Unless the quantity names an element, that atom can be of another element from one member to the next, as the one that binds comes first. Outside metals each face has its own zero, its vacuum level, so a change of binding energy between faces includes that of their potentials, and spectra wouldn't show it as it stands. Members can differ in their site and coverage, and their own records have the known errors."], "members": [{"member": "Mo(110), with half a layer of O in threefold hollows (2×1)", "note": "1s of N in imidazole, bonded to 2 C, and to 2 Mo of the surface; counted from free imidazole's N bonded to 2 C; its sort is unchecked against measurements", "r²SCAN": 0.51, "RPBE": 0.34, "PBEsol": 0.54}, {"member": "Ru(0001), with a quarter layer of O in hcp hollows (2×2)", "note": "1s of N in imidazole, bonded to 2 C, and to Ru of the surface; counted from free imidazole's N bonded to 2 C; its sort is unchecked against measurements", "r²SCAN": 0.36, "RPBE": 0.22, "PBEsol": 0.42}], "agreement": {"margin": 0.1, "all methods": {"on_each_member's_sign": {"agree": 2, "disagree": 0}, "on_each_pair's_order": {"agree": 1, "disagree": 0}}, "RPBE against r²SCAN": {"on_each_member's_sign": {"agree": 2, "disagree": 0}, "on_each_pair's_order": {"agree": 1, "disagree": 0}, "mean_difference": -0.155, "mean_absolute_difference_as_percent_of_the_mean_size": 35.6, "mean_absolute_difference_in_changes_between_members_as_percent_of_their_mean_size": 20.0}, "PBEsol against r²SCAN": {"on_each_member's_sign": {"agree": 2, "disagree": 0}, "on_each_pair's_order": {"agree": 1, "disagree": 0}, "mean_difference": 0.045, "mean_absolute_difference_as_percent_of_the_mean_size": 10.3, "mean_absolute_difference_in_changes_between_members_as_percent_of_their_mean_size": 20.0}}}, {"quantity": "C 1s binding energy from the Fermi level, in eV", "methods_and_checks": ["Plane-wave PAW DFT in VASP 6.6.1, as the difference of total energies with and without a core hole, corrected on a surface for the hole's periodic images. Each functional takes the same structure, which r²SCAN+rVV10 in our DFT code relaxed, mostly from a learned potential's proposal. Each element's binding energies are tied to one measured line, so the functionals' agreement on their size shows little, and it's their changes between members that test them. The runs have a frozen core, and on our test molecules r²SCAN's 2p shifts of Al, Si, P and S were on average 6 to 7% larger than all-electron PySCF's, by up to 0.6 eV, and some metals' were off by as large a share or more. A small shift whose initial- and final-state parts nearly cancel can be off by a larger one. A member with unlike atoms of an element gives the sort that its note names. Unless the quantity names an element, that atom can be of another element from one member to the next, as the one that binds comes first. Outside metals each face has its own zero, its vacuum level, so a change of binding energy between faces includes that of their potentials, and spectra wouldn't show it as it stands. Members can differ in their site and coverage, and their own records have the known errors."], "members": [{"member": "Mo(110), with half a layer of O in threefold hollows (2×1)", "note": "1s of C in imidazole, bonded to H and 2 N; its sort is unchecked against measurements", "r²SCAN": 286.28, "RPBE": 286.15, "PBEsol": 286.25}, {"member": "Ru(0001), with a quarter layer of O in hcp hollows (2×2)", "note": "1s of C in imidazole, bonded to H and 2 N; its sort is unchecked against measurements", "r²SCAN": 286.0, "RPBE": 285.91, "PBEsol": 285.96}], "agreement": {"margin": 0.1, "all methods": {"on_each_member's_sign": {"agree": 2, "disagree": 0}, "on_each_pair's_order": {"agree": 1, "disagree": 0}}, "RPBE against r²SCAN": {"on_each_member's_sign": {"agree": 2, "disagree": 0}, "on_each_pair's_order": {"agree": 1, "disagree": 0}, "mean_difference": -0.11, "mean_absolute_difference_as_percent_of_the_mean_size": 0.0, "mean_absolute_difference_in_changes_between_members_as_percent_of_their_mean_size": 14.3}, "PBEsol against r²SCAN": {"on_each_member's_sign": {"agree": 2, "disagree": 0}, "on_each_pair's_order": {"agree": 1, "disagree": 0}, "mean_difference": -0.035, "mean_absolute_difference_as_percent_of_the_mean_size": 0.0, "mean_absolute_difference_in_changes_between_members_as_percent_of_their_mean_size": 3.6}}}, {"quantity": "shift from free imidazole's C bonded to H and 2 N, in eV", "methods_and_checks": ["Plane-wave PAW DFT in VASP 6.6.1, as the difference of total energies with and without a core hole, corrected on a surface for the hole's periodic images. Each functional takes the same structure, which r²SCAN+rVV10 in our DFT code relaxed, mostly from a learned potential's proposal. Each element's binding energies are tied to one measured line, so the functionals' agreement on their size shows little, and it's their changes between members that test them. The runs have a frozen core, and on our test molecules r²SCAN's 2p shifts of Al, Si, P and S were on average 6 to 7% larger than all-electron PySCF's, by up to 0.6 eV, and some metals' were off by as large a share or more. A small shift whose initial- and final-state parts nearly cancel can be off by a larger one. A member with unlike atoms of an element gives the sort that its note names. Unless the quantity names an element, that atom can be of another element from one member to the next, as the one that binds comes first. Outside metals each face has its own zero, its vacuum level, so a change of binding energy between faces includes that of their potentials, and spectra wouldn't show it as it stands. Members can differ in their site and coverage, and their own records have the known errors."], "members": [{"member": "Mo(110), with half a layer of O in threefold hollows (2×1)", "note": "1s of C in imidazole, bonded to H and 2 N; counted from free imidazole's C bonded to H and 2 N; its sort is unchecked against measurements", "r²SCAN": -0.54, "RPBE": -0.73, "PBEsol": -0.55}, {"member": "Ru(0001), with a quarter layer of O in hcp hollows (2×2)", "note": "1s of C in imidazole, bonded to H and 2 N; counted from free imidazole's C bonded to H and 2 N; its sort is unchecked against measurements", "r²SCAN": -0.71, "RPBE": -0.85, "PBEsol": -0.68}], "agreement": {"margin": 0.1, "all methods": {"on_each_member's_sign": {"agree": 2, "disagree": 0}, "on_each_pair's_order": {"agree": 1, "disagree": 0}}, "RPBE against r²SCAN": {"on_each_member's_sign": {"agree": 2, "disagree": 0}, "on_each_pair's_order": {"agree": 1, "disagree": 0}, "mean_difference": -0.165, "mean_absolute_difference_as_percent_of_the_mean_size": 26.4, "mean_absolute_difference_in_changes_between_members_as_percent_of_their_mean_size": 29.4}, "PBEsol against r²SCAN": {"on_each_member's_sign": {"agree": 2, "disagree": 0}, "on_each_pair's_order": {"agree": 1, "disagree": 0}, "mean_difference": 0.01, "mean_absolute_difference_as_percent_of_the_mean_size": 3.2, "mean_absolute_difference_in_changes_between_members_as_percent_of_their_mean_size": 23.5}}}, {"quantity": "shift from free imidazole's N bonded to H and 2 C, in eV", "methods_and_checks": ["Plane-wave PAW DFT in VASP 6.6.1, as the difference of total energies with and without a core hole, corrected on a surface for the hole's periodic images. Each functional takes the same structure, which r²SCAN+rVV10 in our DFT code relaxed, mostly from a learned potential's proposal. Each element's binding energies are tied to one measured line, so the functionals' agreement on their size shows little, and it's their changes between members that test them. The runs have a frozen core, and on our test molecules r²SCAN's 2p shifts of Al, Si, P and S were on average 6 to 7% larger than all-electron PySCF's, by up to 0.6 eV, and some metals' were off by as large a share or more. A small shift whose initial- and final-state parts nearly cancel can be off by a larger one. A member with unlike atoms of an element gives the sort that its note names. Unless the quantity names an element, that atom can be of another element from one member to the next, as the one that binds comes first. Outside metals each face has its own zero, its vacuum level, so a change of binding energy between faces includes that of their potentials, and spectra wouldn't show it as it stands. Members can differ in their site and coverage, and their own records have the known errors."], "members": [{"member": "Mo(110), with half a layer of O in threefold hollows (2×1)", "note": "1s of N in imidazole, bonded to H and 2 C; counted from free imidazole's N bonded to H and 2 C; its sort is unchecked against measurements", "r²SCAN": -0.37, "RPBE": -0.54, "PBEsol": -0.41}, {"member": "Ru(0001), with a quarter layer of O in hcp hollows (2×2)", "note": "1s of N in imidazole, bonded to H and 2 C; counted from free imidazole's N bonded to H and 2 C; its own record has a doubt; its sort is unchecked against measurements. With a hole in every cell the work function is under 2 eV, so the species probably draws too many electrons.", "r²SCAN": -0.25, "RPBE": -0.36, "PBEsol": -0.24}], "agreement": {"margin": 0.1, "all methods": {"on_each_member's_sign": {"agree": 2, "disagree": 0}, "on_each_pair's_order": {"agree": 1, "disagree": 0}}, "RPBE against r²SCAN": {"on_each_member's_sign": {"agree": 2, "disagree": 0}, "on_each_pair's_order": {"agree": 1, "disagree": 0}, "mean_difference": -0.14, "mean_absolute_difference_as_percent_of_the_mean_size": 45.2, "mean_absolute_difference_in_changes_between_members_as_percent_of_their_mean_size": 50.0}, "PBEsol against r²SCAN": {"on_each_member's_sign": {"agree": 2, "disagree": 0}, "on_each_pair's_order": {"agree": 1, "disagree": 0}, "mean_difference": -0.015, "mean_absolute_difference_as_percent_of_the_mean_size": 8.1, "mean_absolute_difference_in_changes_between_members_as_percent_of_their_mean_size": 41.7}}}, {"quantity": "shift from free imidazole's C bonded to H, C and N, in eV", "methods_and_checks": ["Plane-wave PAW DFT in VASP 6.6.1, as the difference of total energies with and without a core hole, corrected on a surface for the hole's periodic images. Each functional takes the same structure, which r²SCAN+rVV10 in our DFT code relaxed, mostly from a learned potential's proposal. Each element's binding energies are tied to one measured line, so the functionals' agreement on their size shows little, and it's their changes between members that test them. The runs have a frozen core, and on our test molecules r²SCAN's 2p shifts of Al, Si, P and S were on average 6 to 7% larger than all-electron PySCF's, by up to 0.6 eV, and some metals' were off by as large a share or more. A small shift whose initial- and final-state parts nearly cancel can be off by a larger one. A member with unlike atoms of an element gives the sort that its note names. Unless the quantity names an element, that atom can be of another element from one member to the next, as the one that binds comes first. Outside metals each face has its own zero, its vacuum level, so a change of binding energy between faces includes that of their potentials, and spectra wouldn't show it as it stands. Members can differ in their site and coverage, and their own records have the known errors."], "members": [{"member": "Mo(110), with half a layer of O in threefold hollows (2×1)", "note": "1s of C in imidazole, bonded to H, C and N; counted from free imidazole's C bonded to H, C and N (the one at 290.84 eV in r²SCAN, 1.37 and 1.37 Å from its heavy neighbours); its sort is unchecked against measurements. Of its like atoms that share a line, only the one with the hole gives the shift. They differ in the gas, so a step to another member can include a change of atom.", "r²SCAN": -0.13, "RPBE": -0.34, "PBEsol": -0.2}, {"member": "Ru(0001), with a quarter layer of O in hcp hollows (2×2)", "note": "1s of C in imidazole, bonded to H, C and N; the mean of 1 at -0.35 and 1 at -0.22 in r²SCAN; counted from free imidazole's C bonded to H, C and N (the one at 290.84 eV in r²SCAN, 1.37 and 1.37 Å from its heavy neighbours) and free imidazole's C bonded to H, C and N (the one at 291.27 eV in r²SCAN, 1.37 and 1.37 Å from its heavy neighbours); its own record has a doubt; its sort is unchecked against measurements. With a hole in every cell the work function is under 2 eV, so the species probably draws too many electrons.", "r²SCAN": -0.28, "RPBE": -0.43, "PBEsol": -0.3}], "agreement": {"margin": 0.1, "all methods": {"on_each_member's_sign": {"agree": 2, "disagree": 0}, "on_each_pair's_order": {"agree": 0, "disagree": 0, "too_close_to_tell": 1}}, "RPBE against r²SCAN": {"on_each_member's_sign": {"agree": 2, "disagree": 0}, "on_each_pair's_order": {"agree": 0, "disagree": 0, "too_close_to_tell": 1}, "mean_difference": -0.18, "mean_absolute_difference_as_percent_of_the_mean_size": 87.8, "mean_absolute_difference_in_changes_between_members_as_percent_of_their_mean_size": 40.0}, "PBEsol against r²SCAN": {"on_each_member's_sign": {"agree": 2, "disagree": 0}, "on_each_pair's_order": {"agree": 0, "disagree": 0, "too_close_to_tell": 1}, "mean_difference": -0.045, "mean_absolute_difference_as_percent_of_the_mean_size": 22.0, "mean_absolute_difference_in_changes_between_members_as_percent_of_their_mean_size": 33.3}}}, {"quantity": "shift from the substrate's own line, of a surface atom that the species has changed, in eV", "methods_and_checks": ["Plane-wave PAW DFT in VASP 6.6.1, as the difference of total energies with and without a core hole, corrected on a surface for the hole's periodic images. Each functional takes the same structure, which r²SCAN+rVV10 in our DFT code relaxed, mostly from a learned potential's proposal. Each element's binding energies are tied to one measured line, so the functionals' agreement on their size shows little, and it's their changes between members that test them. The runs have a frozen core, and on our test molecules r²SCAN's 2p shifts of Al, Si, P and S were on average 6 to 7% larger than all-electron PySCF's, by up to 0.6 eV, and some metals' were off by as large a share or more. A small shift whose initial- and final-state parts nearly cancel can be off by a larger one. A member with unlike atoms of an element gives the sort that its note names. Unless the quantity names an element, that atom can be of another element from one member to the next, as the one that binds comes first. Outside metals each face has its own zero, its vacuum level, so a change of binding energy between faces includes that of their potentials, and spectra wouldn't show it as it stands. Members can differ in their site and coverage, and their own records have the known errors."], "members": [{"member": "Mo(110), with half a layer of O in threefold hollows (2×1)", "note": "3d5/2 of surface Mo bonded to 2 O and 10 Mo, and to N of the species; its sort is unchecked against measurements", "r²SCAN": 0.52, "RPBE": 0.47, "PBEsol": 0.47}, {"member": "Ru(0001), with a quarter layer of O in hcp hollows (2×2)", "note": "3d5/2 of surface Ru bonded to 9 Ru, and to N of the species; its sort is unchecked against measurements", "r²SCAN": -0.28, "RPBE": -0.25, "PBEsol": -0.23}], "agreement": {"margin": 0.1, "all methods": {"on_each_member's_sign": {"agree": 2, "disagree": 0}, "on_each_pair's_order": {"agree": 1, "disagree": 0}}, "RPBE against r²SCAN": {"on_each_member's_sign": {"agree": 2, "disagree": 0}, "on_each_pair's_order": {"agree": 1, "disagree": 0}, "mean_difference": -0.01, "mean_absolute_difference_as_percent_of_the_mean_size": 10.0, "mean_absolute_difference_in_changes_between_members_as_percent_of_their_mean_size": 10.0}, "PBEsol against r²SCAN": {"on_each_member's_sign": {"agree": 2, "disagree": 0}, "on_each_pair's_order": {"agree": 1, "disagree": 0}, "mean_difference": 0.0, "mean_absolute_difference_as_percent_of_the_mean_size": 12.5, "mean_absolute_difference_in_changes_between_members_as_percent_of_their_mean_size": 12.5}}}]}